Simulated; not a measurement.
{"formula": "Mg2AtBr3", "space_group": "P-3m1", "property": "refractive index and optical absorption", "method": {"name": "r²SCAN with spin–orbit coupling, by independent particles, with the shift that would give HSE06's gap without the coupling, and without excitons, local fields or phonons", "program": "dft", "known_error": "In our tests it missed 15 measured gaps of compounds of Tl, Pb or Bi by 0.4 eV on average, mostly too low, and eight refractive indices were 4% too high."}, "notes": ["Each transition is smeared by 0.1 eV, which limits how well an onset is placed.", "Local fields would lower the index and the absorption most for light polarised perpendicular to its layers. In our tests on four layered semiconductors, that index less the one within the layers was 0.2 to 0.6 too high, so a large birefringence may be half the real one, and a small one many times too small or of the wrong sign.", "The onsets rest on HSE06's gap, which is too narrow in such halides, and leave out excitons, which lower a real edge and so take back part of that error. In our tests on five, that gap lay from 1.5 eV under the measured edge of absorption to 0.3 above it.", "The remaining notes are on the crystal's structure and ground state.", "Nearly all the compounds of At from which the hull is built are copies of like elements' compounds, so a missing competing phase is likelier than usual.", "Spin–orbit coupling, left out unless a result names it, is strong in At. In our r²SCAN tests it raised four astatides' formation energies by 0.2 eV per At atom, lowered KAtF₄'s by as much, and narrowed the astatides' gaps by up to 0.9 eV.", "The gap of a halide in r²SCAN+rVV10 is typically 25 to 35% too narrow, by our tests.", "With spin–orbit coupling a gap in r²SCAN+rVV10 is usually too narrow, so it needn't be nearer the real one than the gap without."], "structure": {"cell": {"a": 7.868, "c": 6.655}, "sites": [["Mg", "1a", 0, 0, 0], ["Mg", "3e", 0.5, 0, 0], ["At", "2d", "1/3", "2/3", 0.2856], ["Br", "6i", 0.1669, 0.8331, 0.7818]], "relaxed_in": "r²SCAN+rVV10", "starting_structure": "a guess, made by putting other elements into another crystal's structure, with its cell estimated from like compounds, by learned potentials and a fit to DFT's volumes"}, "values": {"refractive_index_at_long_wavelengths": 1.95, "electronic_permittivity": 3.8, "refractive_index_at_589_nm": 2.0, "refractive_index_at_589_nm_by_polarisation": {"across c": 2.01, "along c": 1.99}, "birefringence_at_long_wavelengths": 0.02, "birefringence_at_589_nm": 0.023, "abbe_number": 25, "onset_of_direct_absorption_at_1_per_μm_eV": 4.06, "onset_above_band_gap_eV": 0.15, "onset_of_direct_absorption_at_10_per_μm_eV": 5.0, "direct_absorption_at_589_nm_per_μm": 0, "efficiency_of_an_ideal_solar_cell_0.5_μm_thick_by_direct_absorption_percent": 0.0}, "ground_state": {"method": "r²SCAN+rVV10", "program": "dft", "energy_above_hull_meV_per_atom": 19, "magnetic_order": "none"}, "notes_on_the_results": {"notes": ["Every transition is moved up by 0.27 eV, which without the coupling would make the least direct gap 4.55 eV, as in HSE06. The coupling narrows r²SCAN's least direct gap by 0.62 eV, to 3.67 eV, which the shift makes 3.94 eV. It narrows r²SCAN's band gap by 0.65 eV, and the same change turns the 4.55 eV in HSE06 into 3.91 eV.", "Some polarisation reaches 1 per μm at 4.01 eV, and at 4.15 eV all of them do, a spread of 0.14 eV. By axis, it is first reached at 4.01 eV across c and 4.15 eV along c.", "Up to 11 eV, the mean ε₂, smoothed by 0.1 eV, has a peak of 6.3 at 8.1 eV.", "Without the coupling, by the same functional and shift, absorption would reach 1 per μm at 4.62 eV, which is 0.07 eV above its band gap of 4.55 eV; the spread between polarisations would be 0.16 eV; the index at 589 nm would be 1.99; the Abbe number would be 27.8; a film's efficiency would be 0.0%."]}, "run_times": {"this_property": ["r²SCAN single point, 2 runs (12 atoms): 13 s (36 k-points) and 33 s (150 k-points) on 4 vCPUs (Intel Xeon).", "r²SCAN single point with band energies (12 atoms, 36 k-points, bands at 51 k-points): 9 s on 16 vCPUs (Intel Xeon).", "r²SCAN single point with band energies, 3 runs (12 atoms, 36 k-points): from 18 s (bands at 16 k-points) to 19 s (bands at 12 k-points) on 4 vCPUs (Intel Xeon), summing to 56 s.", "HSE06 single point with band energies (12 atoms, 18 k-points, bands at 3 k-points): 34 s on 16 vCPUs (Intel Xeon).", "r²SCAN+SOC single point with band energies (12 atoms, 36 k-points, with a search for the band edges over many further k-points): 3.1 min on 16 vCPUs (Intel Xeon).", "r²SCAN+SOC single point with independent-particle optics (12 atoms, 48 k-points, 3,072-point k-mesh for the optics, 126 empty bands): 40 min on 32 vCPUs (Intel Xeon).", "r²SCAN single point with independent-particle optics (12 atoms, 48 k-points, 3,072-point k-mesh for the optics, 63 empty bands): 3.6 min on 16 vCPUs (Intel Xeon).", "r²SCAN single point with independent-particle optics (12 atoms, 60 k-points, 63 empty bands, k·p interpolation between the k-points): 9.8 min on 4 vCPUs (Intel Xeon).", "Together these used 24 vCPU-hours."]}}